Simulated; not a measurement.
{"formula": "HfTi3N2", "space_group": "P-3m1", "property": "band gap", "method": {"name": "HSE06, without phonons or spin–orbit coupling", "program": "dft", "known_error": "In our tests HSE06 closed several narrow gaps, of up to 0.3 eV, and an optical one of 0.75 eV. A zero can also be false where the real crystal has a lower symmetry."}, "notes": ["The calculation keeps the crystal's symmetry, so it could miss a gap that needs orbitals or charges to order, or atoms to pair."], "caution": "The crystal's structure or ground state is in some doubt; see the notes after the results.", "structure": {"cell": {"a": 6.104, "c": 4.901}, "sites": [["Hf", "2d", "1/3", "2/3", 0.2736], ["Ti", "6i", 0.1659, 0.8341, 0.7667], ["N", "1a", 0, 0, 0], ["N", "3e", 0.5, 0, 0]], "relaxed_in": "r²SCAN", "starting_structure": "a calculated one from the Alexandria database"}, "values": {"band_gap_eV": 0.0}, "ground_state": {"method": "r²SCAN", "program": "dft", "energy_above_hull_meV_per_atom": 40, "band_gap_eV": 0.0, "band_gap_with_spin_orbit_eV": 0.0, "magnetic_order": "none"}, "notes_on_the_results": {"notes": ["The remaining notes are on the crystal's structure and ground state.", "Another structure of this formula, one from OQMD in space group Amm2, lies 11 meV per atom below the crystal."]}, "run_times": {"this_property": ["HSE06 single point with band energies (12 atoms, 150 k-points, bands at 10 k-points): 4.7 min on 16 vCPUs (AMD EPYC).", "HSE06 single point (12 atoms, 150 k-points): 64 s on 16 vCPUs (AMD EPYC).", "Together these used 93 vCPU-minutes."]}}